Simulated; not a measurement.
{"formula": "Na2U2SiO8F2", "space_group": "I4_1/amd", "property": "dielectric response", "method": {"name": "r²SCAN perturbation theory, at 0 K", "program": "dft", "known_error": "In our tests against measurements, in r²SCAN, electronic permittivities under 5, in transition metals' compounds, were typically 10% off (4 crystals), and static ones under 20 were 4% off (85, mostly measured at room temperature), but no tested crystal had Pa or a heavier actinide."}, "notes": ["The indices and the reflectance, at normal incidence, hold well below the gap and above the vibrations, and the polarisability is by Clausius and Mossotti's relation. A single permittivity is a mean over directions, and the single index and the reflectance follow from the mean electronic permittivity. The principal indices are listed lowest first, and the birefringence is their spread.", "Tensors have x along a and y in the plane of a and b, and a Born tensor is that of the atom at its site's listed position, with a row for each direction of the field. An element's sites are numbered in the structure's order.", "The listed frequencies are harmonic, at Γ and transverse, with each degenerate set given once. Stability away from Γ wasn't calculated.", "The values leave out spin–orbit coupling.", "The remaining notes are on the crystal's structure and ground state.", "Where empty 5f levels set the gap, that in r²SCAN can be far narrower than a hybrid functional's, and we haven't tested it against measurement.", "With spin–orbit coupling a gap in r²SCAN is usually too narrow, so it needn't be nearer the real one than the gap without."], "caution": "Some of these results are doubtful; see the notes after them.", "structure": {"origin_choice": 2, "cell": {"a": 6.96, "c": 18.433}, "sites": [["Na", "8c", 0, 0, 0], ["U", "8e", 0, 0.25, 0.2014], ["Si", "4b", 0, 0.25, 0.375], ["O", "16h", 0, 0.0108, 0.7971], ["O", "16h", 0, 0.0732, 0.4324], ["F", "8e", 0, 0.25, 0.0815]], "relaxed_in": "r²SCAN", "starting_structure": "a measured one from the Crystallography Open Database"}, "values": {"static_permittivity": 9.58, "electronic_permittivity": 2.98, "ionic_permittivity": 6.6, "refractive_index": 1.73, "principal_refractive_indices": [1.685, 1.745, 1.745], "birefringence": 0.06, "reflectance_below_the_gap": 0.071, "electronic_polarisability_Å3_per_formula_unit": 21.2, "static_permittivity_tensor": [[10.8, 0, 0], [0, 10.8, 0], [0, 0, 7.24]], "electronic_permittivity_tensor": [[3.05, 0, 0], [0, 3.05, 0], [0, 0, 2.84]], "born_charges_e": [{"site": "Na", "mean": 1.27, "tensor": [[1.53, 0, 0], [0, 1.11, 0.09], [0, 0.27, 1.16]]}, {"site": "U", "mean": 5.13, "tensor": [[6.52, 0, 0], [0, 4.49, 0], [0, 0, 4.37]]}, {"site": "Si", "mean": 3.71, "tensor": [[3.22, 0, 0], [0, 3.22, 0], [0, 0, 4.67]]}, {"site": "O1", "mean": -1.33, "tensor": [[-0.85, 0, 0], [0, -2.45, 0.04], [0, -0.02, -0.68]]}, {"site": "O2", "mean": -2.21, "tensor": [[-0.69, 0, 0], [0, -3.71, 0.26], [0, 0.5, -2.23]]}, {"site": "F", "mean": -1.17, "tensor": [[-0.92, 0, 0], [0, -0.56, 0], [0, 0, -2.04]]}], "infrared_active_frequencies_cm-1": [56, 86, 89, 111, 124, 148, 203, 219, 223, 249, 250, 258, 282, 287, 409, 457, 608, 777, 844, 866, 977], "permittivity_that_each_adds": [0.03, 0.08, 0.42, 0.24, 0.3, 2.04, 0.04, 0.3, 0.08, 1.63, 0.07, 0.0, 0.12, 0.43, 0.19, 0.01, 0.07, 0.01, 0.1, 0.36, 0.1], "other_optical_frequencies_cm-1": [17, 79, 99, 104, 106, 110, 110, 111, 113, 113, 129, 160, 166, 193, 198, 215, 223, 253, 262, 265, 276, 283, 289, 290, 294, 305, 331, 412, 416, 441, 449, 473, 511, 589, 788, 790, 809, 833, 894, 931, 931, 1057], "highest_polar_longitudinal_frequency_cm-1": 1033}, "ground_state": {"method": "r²SCAN", "program": "dft", "energy_above_hull_meV_per_atom": 0, "magnetic_order": "none"}, "notes_on_the_results": {"notes": ["Of the 6.60 that the ions add to the mean permittivity, 2.04 comes from the vibration at 148 cm⁻¹ (kinetic energy 53% F and 35% Na) and 1.63 from that at 249 cm⁻¹ (60% O and 18% U). The lowest vibration that adds 0.1 or more is at 89 cm⁻¹ (48% Na, 28% F and 22% O), and adds 0.42. The polar vibrations' mean frequency, weighted by what each adds and taken over inverse squares, is 166 cm⁻¹.", "The lowest optical vibration's kinetic energy is 95% O, and the highest one's 60% O and 39% Si.", "The lowest frequency is too near zero to tell whether the crystal would distort, since for such a vibration a real one under 20 cm⁻¹ can't be told from an imaginary one.", "The structure's symmetry forbids piezoelectricity."]}, "run_times": {"this_property": ["r²SCAN DFPT Γ-point phonons, permittivity and Born charges with their ground state (30 atoms, 32 k-points, 32-point k-mesh for the field's response in a reduced basis): 15 min on 16 vCPUs (AMD EPYC)."]}}